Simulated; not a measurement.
{"formula": "Sr2CuRhO6", "space_group": "I4/m", "property": "band gap", "method": {"name": "HSE06, without phonons or spin–orbit coupling", "program": "dft", "known_error": "In our tests HSE06 and r²SCAN disagreed on which magnets are half-metals, as on Co₂MnSi and Co₂FeSi, and we have no test of one spin's gap against measurement."}, "notes": ["HSE06 exaggerates a metal's splitting of the spins, and can make a half-metal of one that really has no such gap, or no moments.", "The calculation keeps the crystal's symmetry, so it could miss a gap that needs orbitals or charges to order, or atoms to pair.", "Spin–orbit coupling, which is left out, can open a gap in a partly filled 4d or 5d shell.", "The remaining notes are on the crystal's structure and ground state.", "Without a U, r²SCAN can turn an insulating oxide or halide with moments into a metal.", "r²SCAN can give a metal moments that are too large, or that the real one lacks, and can choose the wrong order."], "caution": "The crystal's structure or ground state is in some doubt; see the notes after the results.", "values": {"band_gap_eV": 0.0, "gap_of_one_spin_eV": 3.27}, "structure": {"cell": {"a": 5.428, "c": 8.123}, "sites": [["Sr", "4d", 0, 0.5, 0.25], ["Cu", "2a", 0, 0, 0], ["Rh", "2b", 0, 0, 0.5], ["O", "4e", 0, 0, 0.2603], ["O", "8h", 0.203, 0.3005, 0]], "relaxed_in": "r²SCAN", "starting_structure": "a calculated one from the Alexandria database"}, "ground_state": {"method": "r²SCAN", "program": "dft", "energy_above_hull_meV_per_atom": 25, "band_gap_eV": 0.0, "magnetic_order": "ferromagnetic"}, "notes_on_the_results": {"notes": ["It is a half-metal in HSE06: the majority spin has a gap of 3.27 eV, with the Fermi level about 0.9 eV above the gap's lower edge.", "In r²SCAN it is a half-metal too.", "The remaining notes are on the crystal's structure and ground state.", "The crystal's relaxation began in space group C2/m with 10 atoms in the primitive cell, and ended within 0.03 Å of the higher symmetry of space group I4/m.", "The ground state leaves out spin–orbit coupling, which is strong on Rh, and can change or remove the moments, and with them the order and any gap."]}, "run_times": {"this_property": ["HSE06 single point with band energies, 2 runs (10 atoms, 5×5×5 k-mesh, bands at 17 k-points, spin-polarised): 30 s to 1.8 min each on 16 vCPUs.", "PBEsol+U single point, 6 runs (10 atoms, 3×3×3 k-mesh, spin-polarised): 8 to 9 s each on 4 vCPUs (Intel Xeon), summing to 50 s.", "PBEsol+U search for the lowest filling of the orbitals (10 atoms, 3×3×3 k-mesh, spin-polarised, light settings): 57 s on 4 vCPUs (Intel Xeon).", "Together these used 44 vCPU-minutes."]}}